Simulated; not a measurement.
{"formula": "Ag4SiO4", "space_group": "P4_2/n", "property": "electric field gradients and quadrupole couplings", "method": {"name": "r²SCAN", "program": "dft", "known_error": "In our tests on 74 crystals, 83 quadrupole couplings of various elements lay typically 10% from the measured ones, and within 25% four times in five, though small ones can be far off."}, "notes": ["The gradients are for atoms at rest. Vzz is the tensor's principal value of largest size. A coupling is the size of eQVzz/h, for the isotope's tabulated quadrupole moment Q (Stone, IAEA, INDC(NDS)-0833, 2021).", "The remaining notes are on the crystal's structure and ground state.", "r²SCAN puts Cu's and Ag's filled d levels too high, so such a compound's gap is typically 0.8 to 1.5 eV too narrow, and can close."], "structure": {"origin_choice": 2, "cell": {"a": 7.413, "c": 4.761}, "sites": [["Ag", "8g", 0.0733, 0.6389, 0.2081], ["Si", "2a", 0.25, 0.25, 0.25], ["O", "8g", 0.0793, 0.1872, 0.0549]], "relaxed_in": "r²SCAN", "starting_structure": "a measured one from the Crystallography Open Database"}, "values": {"sites": {"Ag": {"Vzz_1e21_V_per_m2": -15.8, "asymmetry": 0.56}, "Si": {"Vzz_1e21_V_per_m2": 0.56, "asymmetry": 0.0}, "O": {"Vzz_1e21_V_per_m2": 5.37, "asymmetry": 0.73, "Vzz_axis": "at 22° to its shortest bond (to Si)", "isotope": "17O", "quadrupole_coupling_size_MHz": 3.32, "highest_NQR_line_MHz": 0.919}}}, "ground_state": {"method": "r²SCAN", "program": "dft", "energy_above_hull_meV_per_atom": 0, "magnetic_order": "none"}, "notes_on_the_results": {"notes": ["By Löwdin's projections, O's p orbital along the axis of Vzz holds 1.64 electrons, and the two across it 1.77 each on average. These counts move charge from anions to cations, so they compare only between sites with like neighbours, and to about 0.03 electron. So small an imbalance says little about the gradient."]}, "run_times": {"this_property": ["r²SCAN single point with electric field gradients (18 atoms, 144 k-points): 13 s on 4 vCPUs (AMD EPYC).", "r²SCAN single point (18 atoms, 144 k-points): 21 s on 4 vCPUs (AMD EPYC).", "Together these used 2.3 vCPU-minutes."]}}